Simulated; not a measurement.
{"molecule": "Ni(PF3)2", "what": "How bis(trifluorophosphine)nickel ionises, takes up an electron and breaks into ions, in the gas", "formula": "F6NiP2", "ligands": {"PF3": "trifluorophosphine"}, "about": "Each species is calculated as one molecule in vacuum, in its lowest form found. Molecules are chosen to fill series, and some have never been made.", "series": ["The ions of M(PF3)2, in the gas", "The ions of Ni(CO)₂₋ₙ(PF3)ₙ, in the gas", "The ions of Ni(PF3)ₙ, in the gas", "Ions by the loss of PF3 from M(PF3)2, in the gas", "Ions by the loss of PF3 from Ni(PF3)ₙ, in the gas"], "method": {"program": "PySCF 2.15.1, with density fitting. Our own code converges most of its orbitals, by direct minimisation, moves the atoms, and does some of its sums in a faster order.", "structures": "Relaxed in ωB97X-D3(BJ) and def2-TZVP (def2-SVP on C and H past 12 atoms), with core potentials beyond Kr, and with diffuse s and p functions for an anion. Differences of its forces gave the harmonic vibrations. Hirshfeld's charges and spins rest on spherical, spin-restricted Hartree–Fock atoms in their ground configurations, with fractional fillings.", "search": "A neutral's shapes, conformers and spins were searched with the learned potential OrbMol-v2, and then with DFT. Each ion was relaxed in its likely spins, first in def2-SVP, from the neutral's structure, from forms that the potential proposed and, with up to 8 atoms, from stretched and bent ones. It's the lowest form that any start reached, even if its bonds changed. Other isomers weren't searched for, and may lie lower.", "energies": "Differences of single points on those structures, with all electrons and scalar relativity (X2C), in x2c-TZVPPall with diffuse s, p and d functions (on H, x2c-TZVPall with a diffuse s). Each electronic state is the lowest found in ωB97X-D3(BJ), and the other methods start from it. Open shells are unrestricted, and so is a singlet where that was found to lower it. The main method is ωB97M-V, whose VV10 term is added after convergence, and B2GP-PLYP is a double hybrid. Each species has the spin that is lowest in ωB97M-V, unless all three other functionals put another lower. PBE0, and r²SCAN more so, tend to spread a hole or an extra electron too widely, which makes such ions too stable. An anion counts only if it holds its electron, in ωB97M-V and at its own structure, since the energy of one that doesn't depends on the basis.", "shared_terms": "Every method's value includes the same spin–orbit shift, from two-component X2C with Boettger's screening, in a split-valence basis, with 30% exact and 70% non-collinear Slater exchange, whose spin part is scaled where a transition metal's spin would otherwise change. In tests that scaling itself lowered a state by up to 0.14 eV (2% of an ionisation energy), and which states had it isn't recorded. The shift can also miss much of a degenerate level's lowering, which matters most in small radicals of heavy metals. Adiabatic values and thresholds are for 0 K, with the same unscaled zero-point energies. Vertical ones have none. An affinity is positive where the anion lies below the neutral.", "neutrals_whose_search_was_refined_in_PBE0-D3(BJ)_in_dft": ["Ni(PF3)2", "Ni(PF3)", "PF3"]}, "checks_against_measurements": ["On 24 measured vertical ionisation energies of transition metals' compounds (d⁰ and d¹⁰ halides and oxides, metallocenes and two carbonyls), ωB97M-V is off by a mean of 0.22 eV (2.3%), which passes the limit of 5% that was set beforehand, as do its trends. It had no case like this one, so this counts as unchecked.", "On 23 measured adiabatic ionisation energies of transition metals' compounds (small oxides, carbonyls, Cp compounds and three monofluorides), ωB97M-V is off by a mean of 0.22 eV (2.9%), which passes the limit of 5% that was set beforehand, as do its trends. It had no case like this one, so this counts as unchecked.", "On 36 measured adiabatic electron affinities of transition metals' compounds (mostly oxides and carbonyls, with only two halides), ωB97M-V is off by a mean of 0.20 eV (9.8%), which passes the limit of 12% that was set beforehand, as do its trends. It had no case like this one, so this counts as unchecked.", "On 14 measured vertical detachment energies (two thirds of them of metal halides' closed-shell anions), ωB97M-V is off by a mean of 0.13 eV (2.7%), but that is too few to judge. It gave no value for 1 more. Its mean signed error is -2.0%, and its largest is 0.22 eV. Its differences between related molecules are 17% off, and 5 of the 5 that are clearly not zero have the right sign. The other methods' mean errors are PBE0-D3(BJ) 11.1% on 14, r²SCAN-D4 15.0% on 14, B2GP-PLYP-D3(BJ) 5.4% on 14, CCSD(T) 1.2% on 14.", "On 16 measured thresholds of dissociative ionisation (of halomethanes, three hydrides and three carbonyls), ωB97M-V is off by a mean of 0.25 eV (2.1%), which passes the limit of 3% that was set beforehand, as do its trends. It had no case like this one, so this counts as unchecked.", "Vertical affinities and the other thresholds have no check of their own."], "check_of_the_search": "120 of these molecules, of up to 25 atoms, were drawn at random and calculated again from other starts, with twice the search. Of 63 main-group ones, 59 kept their ionisation energies and adiabatic affinity within 0.05 eV (about 0.5% of an ionisation energy), and in 1 a value changed by over 0.2 eV or only one search found the ion. Of 57 with a transition metal, 54 kept their ionisation energies and adiabatic affinity within 0.05 eV (about 0.5% of an ionisation energy), and in none a value changed by over 0.2 eV or only one search found the ion.", "check_in_a_second_code": "Psi4 1.11 repeated ωB97M-V's single points for 56 small molecules drawn at random, from its own first guess and with no search for the electronic state. Of 99 adiabatic ionisation energies and affinities, 88 agree within 0.02 eV (about 0.2% of an ionisation energy, or 1% of an affinity), and 9 differ by over 0.1 eV. In 8 of those Psi4's total energies are the higher, as they would be if it stopped in a higher state. The median difference is 0.3 meV. ", "doubts": ["Some of these results are doubtful; see the notes after them."], "ionisation": {"vertical_ionisation_energy": {"eV": {"ωB97M-V": 8.1, "PBE0-D3(BJ)": 8.09, "r²SCAN-D4": 8.5, "B2GP-PLYP-D3(BJ)": 9.52}, "agreement": "They agree on its sign, and span 1.43 eV (18% of ωB97M-V's).", "of_which_eV": {"spin–orbit": -0.01}}, "adiabatic_ionisation_energy": {"eV": {"ωB97M-V": 7.18, "PBE0-D3(BJ)": 7.21, "r²SCAN-D4": 7.85, "B2GP-PLYP-D3(BJ)": 8.65}, "agreement": "They agree on its sign, and span 1.47 eV (20% of ωB97M-V's).", "of_which_eV": {"zero-point": 0.02, "spin–orbit": -0.02}}, "the_ion's_relaxation_from_the_neutral's_structure_in_ωB97M-V_eV": -0.94, "the_orbital_that_is_emptied_in_ωB97M-V": {"percent_on": {"Ni 3d": 92, "Ni 4s": 6}, "rms_radius_Å": 0.8, "without_that_electron_it_is_a": "doublet"}}, "attachment": {"vertical_electron_affinity": {"eV": {"ωB97M-V": 0.52, "PBE0-D3(BJ)": 0.67, "r²SCAN-D4": 0.82, "B2GP-PLYP-D3(BJ)": 0.81}, "agreement": "They agree on its sign, and span 0.30 eV (58% of ωB97M-V's).", "of_which_eV": {"spin–orbit": 0.0}}, "adiabatic_electron_affinity": {"eV": {"ωB97M-V": 0.83, "PBE0-D3(BJ)": 0.97, "r²SCAN-D4": 1.18, "B2GP-PLYP-D3(BJ)": -0.36}, "agreement": "They disagree on its sign, and span 1.54 eV (186% of ωB97M-V's).", "of_which_eV": {"zero-point": 0.05, "spin–orbit": 0.0}}, "anion's_vertical_detachment_energy": {"eV": {"ωB97M-V": 1.07, "PBE0-D3(BJ)": 1.22, "r²SCAN-D4": 1.37, "B2GP-PLYP-D3(BJ)": -0.09}, "agreement": "They disagree on its sign, and span 1.46 eV (136% of ωB97M-V's).", "of_which_eV": {"spin–orbit": 0.0}}, "the_ion's_relaxation_from_the_neutral's_structure_in_ωB97M-V_eV": -0.27, "the_extra_electron's_orbital_in_the_relaxed_anion_in_ωB97M-V": {"percent_on": {"P 3p": 32, "Ni 4s": 28, "Ni 3d": 6, "F 2p": 5, "beyond the free atoms' filled and partly filled shells": 23}, "rms_radius_Å": 2.3, "without_that_electron_it_is_a": "singlet"}}, "breaking": {"a_threshold_is": "The least energy that an electron has to bring, for two parts at rest in their lowest forms. An ion can appear later than that, since no barrier or rate of breaking is calculated, and attachment happens only at the molecule's resonances, which aren't calculated either. A negative threshold means that the step gives out energy. To break a bond into neutrals or an ion pair, an electron usually has to excite the molecule first, which can take several eV more than the energy given. Only the breaks that are listed were calculated, and another, such as one within a ligand or the loss of H2 or HX, may need less.", "breaks": [{"parts": [{"species": "Ni(PF3)", "name": "(trifluorophosphine)nickel", "spins": {"Ni(PF3)": "singlet", "Ni(PF3)⁺": "doublet", "Ni(PF3)⁻": "doublet"}, "in_ωB97M-V_eV": {"adiabatic ionisation energy": 7.02, "adiabatic electron affinity": 0.66}}, {"species": "PF3", "name": "phosphorus trifluoride", "spins": {"PF3": "singlet", "PF3⁺": "doublet", "PF3⁻": "doublet"}, "in_ωB97M-V_eV": {"adiabatic ionisation energy": 11.4, "adiabatic electron affinity": -0.36}}], "thresholds": [{"bond dissociation energy at 0 K": "Ni(PF3)2 → Ni(PF3) + PF3", "eV": {"ωB97M-V": 1.53, "PBE0-D3(BJ)": 1.68, "r²SCAN-D4": 1.94, "B2GP-PLYP-D3(BJ)": 1.83}, "agreement": "They agree on its sign, and span 0.41 eV (27% of ωB97M-V's).", "of_which_eV": {"zero-point": -0.05, "spin–orbit": 0.0}}, {"dissociative ionisation": "e⁻ + Ni(PF3)2 → Ni(PF3)⁺ + PF3 + 2 e⁻", "eV": {"ωB97M-V": 8.55, "PBE0-D3(BJ)": 8.75, "r²SCAN-D4": 9.62, "B2GP-PLYP-D3(BJ)": 10.18}, "agreement": "They agree on its sign, and span 1.63 eV (19% of ωB97M-V's).", "of_which_eV": {"zero-point": -0.04, "spin–orbit": -0.02}, "dissociation_energy_of_Ni(PF3)2⁺_into_these_in_ωB97M-V_eV": 1.37}, {"dissociative ionisation": "e⁻ + Ni(PF3)2 → Ni(PF3) + PF3⁺ + 2 e⁻", "eV": {"ωB97M-V": 12.93, "PBE0-D3(BJ)": 12.87, "r²SCAN-D4": 12.96, "B2GP-PLYP-D3(BJ)": 13.08}, "agreement": "They agree on its sign, and span 0.21 eV (2% of ωB97M-V's).", "of_which_eV": {"zero-point": -0.02, "spin–orbit": 0.0}, "dissociation_energy_of_Ni(PF3)2⁺_into_these_in_ωB97M-V_eV": 5.75}, {"dissociative attachment": "e⁻ + Ni(PF3)2 → Ni(PF3)⁻ + PF3", "eV": {"ωB97M-V": 0.87, "PBE0-D3(BJ)": 0.85, "r²SCAN-D4": 0.89, "B2GP-PLYP-D3(BJ)": 0.78}, "agreement": "They agree on its sign, and span 0.11 eV (13% of ωB97M-V's).", "of_which_eV": {"zero-point": -0.07, "spin–orbit": 0.0}, "dissociation_energy_of_Ni(PF3)2⁻_into_these_in_ωB97M-V_eV": 1.71}, {"dissociative attachment": "e⁻ + Ni(PF3)2 → Ni(PF3) + PF3⁻", "eV": {"ωB97M-V": 1.89, "PBE0-D3(BJ)": 1.89, "r²SCAN-D4": 2.11, "B2GP-PLYP-D3(BJ)": 2.17}, "agreement": "They agree on its sign, and span 0.28 eV (15% of ωB97M-V's).", "of_which_eV": {"zero-point": -0.13, "spin–orbit": 0.0}, "dissociation_energy_of_Ni(PF3)2⁻_into_these_in_ωB97M-V_eV": 2.73}, {"ion pair": "e⁻ + Ni(PF3)2 → Ni(PF3)⁺ + PF3⁻ + e⁻", "eV": {"ωB97M-V": 8.91, "PBE0-D3(BJ)": 8.95, "r²SCAN-D4": 9.78, "B2GP-PLYP-D3(BJ)": 10.53}, "agreement": "They agree on its sign, and span 1.62 eV (18% of ωB97M-V's).", "of_which_eV": {"zero-point": -0.12, "spin–orbit": -0.02}}]}], "notes": ["In ωB97M-V the lowest dissociative ionisation here is e⁻ + Ni(PF3)2 → Ni(PF3)⁺ + PF3 + 2 e⁻, at 8.55 eV. It's the lowest in the other methods too.", "In ωB97M-V the lowest dissociative attachment here is e⁻ + Ni(PF3)2 → Ni(PF3)⁻ + PF3, at 0.87 eV. It's the lowest in the other methods too."]}, "structures": [{"species": "Ni(PF3)2", "spin": "singlet", "in_ωB97X-D3(BJ)": {"parts": [{"part": "Ni", "count": 1, "Hirshfeld_charge_e": -0.07}, {"part": "PF3", "count": 2, "distances_Å": {"Ni–P": 2.052}, "Hirshfeld_charge_e": 0.04}], "angles_degrees": {"P–Ni–P": [128]}, "zero_point_energy_eV": 0.57, "atoms_Å": "Ni 0.000 0.000 0.000; F 1.407 -1.379 -2.366; P 1.112 0.019 -1.725; F 0.770 0.781 -3.058; F 2.589 0.519 -1.581; F 1.805 -0.795 2.360; P 0.379 -1.007 1.747; F -0.431 -0.900 3.091; F 0.404 -2.571 1.652"}}, {"species": "Ni(PF3)2⁺", "spin": "doublet", "⟨S²⟩_in_ωB97M-V": 0.75, "starts_relaxed": {"by the learned potential": 18, "by DFT": 3}, "in_ωB97X-D3(BJ)": {"parts": [{"part": "Ni", "count": 1, "Hirshfeld_charge_e": 0.27, "Hirshfeld_spin": 0.98}, {"part": "PF3", "count": 2, "distances_Å": {"Ni–P": 2.263}, "Hirshfeld_charge_e": 0.37, "Hirshfeld_spin": 0.01}], "angles_degrees": {"P–Ni–P": [179]}, "zero_point_energy_eV": 0.592, "atoms_Å": "Ni 0.000 0.000 0.000; F 1.384 2.705 -1.128; P 1.647 1.545 -0.160; F 3.014 1.031 -0.627; F 1.998 2.276 1.142; F -1.274 -2.892 0.744; P -1.665 -1.525 0.170; F -2.848 -1.120 1.060; F -2.360 -1.905 -1.144"}}, {"species": "Ni(PF3)2⁻", "spin": "doublet", "⟨S²⟩_in_ωB97M-V": 0.76, "starts_relaxed": {"by the learned potential": 14, "by DFT": 3}, "in_ωB97X-D3(BJ)": {"parts": [{"part": "Ni", "count": 1, "Hirshfeld_charge_e": -0.43, "Hirshfeld_spin": 0.61}, {"part": "PF3", "count": 2, "distances_Å": {"Ni–P": 2.008}, "Hirshfeld_charge_e": -0.29, "Hirshfeld_spin": 0.19}], "angles_degrees": {"P–Ni–P": [122]}, "zero_point_energy_eV": 0.525, "atoms_Å": "Ni 0.000 0.000 0.000; F 1.439 -1.509 -2.321; P 1.148 -0.088 -1.645; F 0.924 0.626 -3.073; F 2.670 0.393 -1.546; F 1.882 -0.851 2.335; P 0.447 -1.047 1.654; F -0.312 -1.056 3.077; F 0.488 -2.643 1.574"}}], "notes_on_the_results": {"doubts": ["The double hybrid lies 1.20 eV outside the other functionals' range for the adiabatic electron affinity (and over 0.6 eV for the adiabatic ionisation energy, the vertical ionisation energy, the anion's vertical detachment energy and 1 threshold). Either side may be wrong, as where one determinant describes a species badly.", "In the reference determinant of B2GP-PLYP-D3(BJ), Ni(PF3)2⁻ is a mixture of spins (⟨S²⟩ is 0.93, against 0.75 for a pure doublet), which makes B2GP-PLYP-D3(BJ) less sure.", "In B2GP-PLYP-D3(BJ) the vertical affinity is above the adiabatic one, by up to 1.22 eV in electronic energy, which a method's own lowest structures and states couldn't give. These are single points on ωB97X-D3(BJ)'s, so at least one of the two values is poor there."]}, "run_times": ["ωB97X-D3(BJ) relaxations of a neutral species, with its vibrations, and its single points in four functionals and with spin–orbit coupling, and its ions at that structure, its Hartree–Fock orbitals and its dipole in small fields, in PySCF (9 atoms): 1,354 s on 8 vCPUs (AMD EPYC).", "search over the ions' shapes, conformers and spins, with the learned potential OrbMol-v2, 3 runs (4 to 9 atoms): 19 to 24 s each on 4 vCPUs (AMD EPYC, Intel Xeon).", "ωB97X-D3(BJ) relaxations of a cation, with its vibrations, and its single points in four functionals and with spin–orbit coupling, in PySCF (9 atoms): 1,827 s on 8 vCPUs (AMD EPYC).", "ωB97X-D3(BJ) relaxations of an anion, with its vibrations, and its single points in four functionals and with spin–orbit coupling, in PySCF (9 atoms): 2,048 s on 8 vCPUs (AMD EPYC).", "ωB97X-D3(BJ) relaxations of a neutral species, with its vibrations, and its single points in four functionals and with spin–orbit coupling, and its ions at that structure, its Hartree–Fock orbitals and its dipole in small fields, in PySCF, 2 runs (4 to 5 atoms): 63 to 444 s each on 4 vCPUs (AMD EPYC).", "ωB97X-D3(BJ) relaxations of a cation, with its vibrations, and its single points in four functionals and with spin–orbit coupling, in PySCF, 2 runs (4 to 5 atoms): 135 to 540 s each on 4 vCPUs (AMD EPYC).", "ωB97X-D3(BJ) relaxations of an anion, with its vibrations, and its single points in four functionals and with spin–orbit coupling, in PySCF, 2 runs (4 to 5 atoms): 226 to 631 s each on 4 vCPUs (AMD EPYC)."]}